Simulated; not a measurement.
{"formula": "SnSO4", "space_group": "P-1", "property": "orbital make-up of the electronic states", "method": {"name": "r²SCAN+rVV10, with Löwdin's projections of the states", "program": "our DFT code", "known_error": "In our tests on 61 crystals, our DFT code and VASP agreed within 0.05 eV on a centre and 1 point on a share nine times in ten, but another choice of orbitals often changes a share by 10 to 60% of itself, and typically moves a centre by 0.1 eV, or by 0.3 for an early metal's d and 0.7 for a metal's p."}, "notes": ["Our DFT code projects the states on free atoms' orbitals, made orthogonal by Löwdin's method, and our own script averages over energy, so counts and shares are approximate.", "A shell's centre is the mean energy of the middle 80% of its filled states, over all its element's atoms, and its marks are the means around their 10% and 90% points. Its count includes its share of the bonds, so a formally empty shell has one too.", "What a shell has below the lowest energy that is counted, as in the 2s bands of N, O and F, is left out, so its count can be short.", "Energies are from the valence-band top, and states are counted down to −12 eV, or −17 for Sn 5s. A shell may have gaps between its marks, so its centre is a mean and needn't be a level. Weight in a distant band can pull a mark far out, and the centre too.", "The shares of the highest filled and the lowest empty state are means over any states that are degenerate with them. Those within 0.3 eV can differ, since a flatter band nearby can outweigh that state.", "The rest of the states lies in shells that aren't named, such as most elements' outer s, or in no orbital, as between the atoms.", "These states are calculated without spin–orbit coupling, which would split Sn 5p.", "The remaining notes are on the crystal's structure and ground state.", "The gap in r²SCAN+rVV10 is typically 20 to 30% too narrow, by our tests."], "values": {"filled_shells": {"Sn 5s": {"electrons_per_atom": 1.8, "centre_eV": -3.62, "lower_mark_eV": -9.7, "upper_mark_eV": -0.5}, "Sn 5p": {"electrons_per_atom": 1.0, "centre_eV": -4.86, "lower_mark_eV": -9.7, "upper_mark_eV": -1.1}, "S 3p": {"electrons_per_atom": 1.2, "centre_eV": -7.45, "lower_mark_eV": -8.9, "upper_mark_eV": -4.6}, "O 2p": {"electrons_per_atom": 4.9, "centre_eV": -4.27, "lower_mark_eV": -8.5, "upper_mark_eV": -1.7}}, "shares_within_0.3_eV_of_the_valence_band_top_percent": {"Sn 5s": 46, "O 2p": 42, "Sn 5p": 9, "S 3p": 1, "the rest": 3}, "shares_within_0.3_eV_of_the_conduction_band_bottom_percent": {"Sn 5p": 72, "O 2p": 5, "S 3p": 2, "Sn 5s": 1, "the rest": 19}, "shares_of_the_highest_filled_state_percent": {"Sn 5s": 45, "O 2p": 40, "Sn 5p": 12, "S 3p": 1, "the rest": 2}, "shares_of_the_lowest_empty_state_percent": {"Sn 5p": 72, "O 2p": 4, "S 3p": 2, "Sn 5s": 2, "the rest": 21}}, "structure": {"cell": {"a": 4.79, "b": 4.966, "c": 7.246, "alpha": 96.71, "beta": 100.67, "gamma": 88.03}, "sites": [["Sn", "2i", 0.2298, 0.6949, 0.6991], ["S", "2i", 0.257, 0.8122, 0.191], ["O", "2i", 0.0346, 0.1766, 0.7708], ["O", "2i", 0.2642, 0.6764, 0.9999], ["O", "2i", 0.359, 0.0962, 0.2096], ["O", "2i", 0.4431, 0.6576, 0.3305]], "relaxed_in": "r²SCAN+rVV10", "starting_structure": "a calculated one from the Materials Project"}, "ground_state": {"method": "r²SCAN+rVV10", "program": "our DFT code", "energy_above_hull_meV_per_atom": 72, "magnetic_order": "none"}, "notes_on_the_results": {"notes": ["The remaining notes are on the crystal's structure and ground state.", "The crystal's relaxation began in space group P-1 with 24 atoms in the primitive cell, and ended within 0.03 Å of a smaller cell in that group.", "Another structure of this formula, a measured one (COD 2106908) in space group Pnma, lies 18 meV per atom below the crystal."]}, "run_times": {"this_property": ["Our DFT code, r²SCAN+rVV10 single point with density of states (12 atoms, 120 k-points, 1,056-point k-mesh for the density of states): 46 s on 16 vCPUs (Intel Xeon)."]}}